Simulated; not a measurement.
{"formula": "SiC", "space_group": "R3m", "property": "point defect", "of": {"defect": "N on C's site", "site": ["C", "3a", 0, 0, 0.1146]}, "method": {"name": "r²SCAN supercell at one k-point, searched from several starting structures in PBEsol, corrected for its size, and set against HSE06's band edges", "program": "VASP 6.6.1, with our DFT code for the band edges and the permittivity, and pydefect 0.10.1 for the correction"}, "notes": ["The remaining notes are on the crystal's structure and ground state.", "The gap in r²SCAN is typically 20 to 30% too narrow, by our tests."], "caution": "Some of these results are doubtful; see the notes after them.", "structure": {"cell": {"a": 3.079, "c": 60.41}, "sites": [["Si", "3a", 0, 0, 0], ["Si", "3a", 0, 0, 0.0834], ["Si", "3a", 0, 0, 0.2083], ["Si", "3a", 0, 0, 0.2917], ["Si", "3a", 0, 0, 0.4584], ["Si", "3a", 0, 0, 0.5833], ["Si", "3a", 0, 0, 0.7084], ["Si", "3a", 0, 0, 0.8333], ["C", "3a", 0, 0, 0.0312], ["C", "3a", 0, 0, 0.1146], ["C", "3a", 0, 0, 0.2395], ["C", "3a", 0, 0, 0.3229], ["C", "3a", 0, 0, 0.4896], ["C", "3a", 0, 0, 0.6147], ["C", "3a", 0, 0, 0.7397], ["C", "3a", 0, 0, 0.8646]], "relaxed_in": "r²SCAN", "starting_structure": "a measured one from the Crystallography Open Database"}, "values": {"host_band_gap_eV": 2.61, "stable_charges": [1, 0], "transition_levels": [{"charges": "+1/0", "above_valence_band_eV": 2.54, "below_conduction_band_eV": 0.06, "kind": "shallow donor"}], "formation_energy_with_fermi_level_at_valence_band_top_eV": {"+1": -1.32, "0": 1.22}, "formation_energy_with_fermi_level_in_mid_gap_eV": -0.02, "growth_for_these_energies": {"favours_the_defect": "most", "chemical_potentials_from_elements_at_0_K_eV": {"N": -2.25, "C": -0.6}, "in_equilibrium_with": ["elemental Si", "solid Si₃N₄ from the Materials Project"]}}, "measured": ["Measured on SiC (6H, P63mc): defect level below the conduction band 125 meV (for N, donor, cubic-like site, Hall effect).", "Measured on SiC (4H, P63mc): defect level below the conduction band 0.052 eV (for N, donor, h site).", "Measured on SiC (4H, P63mc): defect level below the conduction band 40 meV, or 0.04 eV (single crystal, for N, donor, hexagonal site, Nd 1.9e17 cm-3, photoconductivity onset).", "Measured on SiC (6H, P63mc): defect level below the conduction band 142 meV (for N, donor, k2 site).", "Measured on SiC (4H, P63mc): defect level below the conduction band 61 meV, or 0.061 eV (for N, donor, hexagonal C site).", "Measured on SiC (4H, P63mc): defect level below the conduction band 0.053 eV (for N, donor, N on carbon site, thermal admittance spectroscopy)."], "ground_state": {"method": "r²SCAN", "program": "our DFT code", "energy_above_hull_meV_per_atom": 0, "magnetic_order": "none"}, "notes_on_the_results": {"notes": ["Charges from +1 to −1 were calculated, in a supercell of 144 atoms whose images lie 9.2 Å apart. There, at one mean-value k-point, away from Γ, VASP relaxed twelve defect structures with PBEsol, and then, with r²SCAN, the best at each charge that the defect held. A relaxation stops, often at its first step in the second functional, once it is predicted to gain under 4 meV more in the first or 8 meV in the second, and that gain is counted. One that runs out of steps may have up to 50 meV left. The size correction (after Kumagai and Oba) uses a static permittivity of 9.8 to 10.1 by axis. Of three sites it is on the one that is lowest at a charge of +1, by 0.03 and 0.11 eV in PBEsol. Its other charges were started only there, and on another site its levels may differ. Of the eight sites that C has, only three were calculated.", "Aligned by the mean electrostatic potential, HSE06's valence-band top lies 0.49 eV below r²SCAN's, and its conduction-band bottom 0.02 eV above r²SCAN's, whose gap is 2.10 eV with the supercell's settings. Unless it is said below, a deep level stays put while those edges move, so its depth changes by that edge's shift.", "The level (+1/0) is shallow: no deeper state of its electron was found by a search that began in PBEsol, and a hydrogen-like model with a calculated band mass of 0.47 free-electron masses binds it by roughly 0.065 eV.", "At a charge of +1, it has 4 Si at 1.91 Å, where C had 4 Si at 1.89 Å.", "At a charge of −1 the extra electrons spread widely from each of the search's usual starting structures that settled in PBEsol, whose conduction band lies too low. So four distorted starting structures were relaxed again at a k-point where that band lies 0.54 eV higher. None gave a settled structure with those electrons localised in the gap. A DX centre isn't ruled out.", "These further numbers aren't settled. A state at a charge of 0 isn't counted, since some of the charge is in a band. If it is counted, then by r²SCAN's own states, at +1 and 0, (+1/0) lies 0.03 eV inside the conduction band. A carrier in a wide orbital is counted from its band edge there, and moves with it from r²SCAN to HSE06. The energy of so spread an electron depends on the cell. At its one k-point, the perfect crystal's lowest empty level lies 0.27 eV above the conduction-band bottom.", "N₂ is taken as no richer than at 1000 K and 1 bar, and all else is at 0 K. With the Fermi level less than 1.32 eV above the valence-band top its energy is below zero, so it would form until it had pushed the Fermi level back.", "Only the nearest neighbours are listed, so longer bonds may be left out. HSE06 often makes so wide a gap too narrow, by a few tenths of an eV or, in the widest, by over 2 eV, so levels may lie further from one edge or both than is given, and one just inside the true gap may be missed. The edges' error also passes into the formation energies of charged states, and of those with a shallow or localised carrier."], "on_the_method": {"known_error": "Twenty donors' levels were 0.15 eV from measured ones on average, but the seven deeper than 0.1 eV were 0.4 off and the worst 1.4; formation energies were 0.5 eV off for Schottky and Frenkel pairs, nearly all in halides, and a like calculation of neutral oxygen vacancies was 0.8 eV off."}}, "run_times": {"this_property": ["Our DFT code, r²SCAN single point (16 atoms, 64 k-points): 6 s on 4 vCPUs (Intel Xeon 6975P-C).", "Our DFT code, HSE06 single point with band energies (16 atoms, 64 k-points, bands at 1 k-point): 32 s on 16 vCPUs (Intel Xeon).", "Our DFT code, r²SCAN single point with band energies (16 atoms, 121 k-points, bands at 4 k-points): 5 s on 4 vCPUs (AMD EPYC 9R45).", "Our DFT code, r²SCAN DFPT Γ-point phonons, permittivity and Born charges with their ground state (16 atoms, 64 k-points, further k-points of its own for the field's response): 25 s on 16 vCPUs (AMD EPYC).", "pydefect, finite-size charge corrections, 11 runs: 2 to 3 s each on 4 vCPUs (AMD EPYC), summing to 29 s.", "Its runs, timed or not, include those on the perfect crystal, and any on an element, but not those behind its hull of competing phases."]}}